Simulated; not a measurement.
{"formula": "SrFe2AsP", "space_group": "I4mm", "property": "plasma frequency and Fermi velocity", "method": {"name": "r²SCAN", "program": "The DFT code and BoltzTraP2 26.3.1", "known_error": "In our tests on 28 metals, its plasma frequencies missed the measured ones by 13% in the median and were mostly too high, most of all in the magnets Fe and FeSn, at 1.7 and 2.6 times the measured."}, "notes": ["BoltzTraP2 interpolated the bands from 483 irreducible k-points. The sums over the Fermi surface are at 300 K, without spin–orbit coupling, averaged over magnetic domains. The plasma frequency is Drude's, unscreened. All electrons are taken to have one mean free path λ, which isn't calculated. Correlations that make electrons heavier are left out.", "These are the figures of the magnetic order that is given, and can change much with that order.", "The remaining notes are on the crystal's structure and ground state.", "r²SCAN puts the magnetic metals Cr, Fe and Co too low in energy beside many of their compounds, so one that has been made can seem unstable, most of all where that element is among its competing phases.", "In square sheets of Fe in tetrahedra, r²SCAN gives moments that are too large, and often a gap. Real crystals with such sheets are mostly metals, with smaller moments or, as in FeSe and LiFeAs, no magnetic order.", "r²SCAN can give a metal moments that are too large, or that the real one lacks, and can choose the wrong order."], "caution": "Some of these results are doubtful; see the notes after them.", "values": {"plasma_frequency_eV": 1.22, "rms_fermi_velocity_1e5_m_per_s": 3.34, "resistivity_times_mean_free_path_1e-16_ohm_m2": 115, "lowest_plasma_frequency_eV": 1.18, "highest_plasma_frequency_eV": 1.29, "resistivity_times_mean_free_path_along_best_axis_1e-16_ohm_m2": 114, "resistivity_times_mean_free_path_along_worst_axis_1e-16_ohm_m2": 116}, "structure": {"cell": {"a": 3.911, "c": 12.34}, "sites": [["Sr", "2a", 0, 0, 0], ["Fe", "4b", 0, 0.5, 0.2411], ["As", "2a", 0, 0, 0.3568], ["P", "2a", 0, 0, 0.6414]], "relaxed_in": "r²SCAN", "starting_structure": "a calculated one from the Materials Project"}, "ground_state": {"method": "r²SCAN", "program": "dft", "energy_above_hull_meV_per_atom": 5, "magnetic_order": "antiferromagnetic"}, "notes_on_the_results": {"notes": ["The plasma frequency is 1.18 eV in the ab plane and 1.29 along c, with a root mean square of 1.22. On their own k-mesh, these sums have 0.096 states per eV and atom at the Fermi level.", "The resistivity times λ is 114 × 10⁻¹⁶ Ω m² in the ab plane and 116 along c, with a harmonic mean of 115.", "In this method it has few carriers, whose number rests on a slight overlap of the bands, so these figures are only rough.", "The remaining notes are on the crystal's structure and ground state.", "In its magnetic order, a distortion strains the crystal by up to 1.9%, which is averaged out in the structure that is given."]}, "run_times": {"this_property": ["r²SCAN single point with band energies, 5 runs (10 atoms, 504 k-points, spin-polarised): from 23 s (bands at 80 k-points) to 66 s (bands at 320 k-points) on 16 vCPUs (AMD EPYC), summing to 4.2 min.", "BoltzTraP2, band interpolation and Boltzmann transport, 3 runs (10 atoms, 8 bands): from 3 s (80 irreducible k-points) to 4 s (483 irreducible k-points) on 4 vCPUs (AMD EPYC), summing to 10 s.", "Together these used 67 vCPU-minutes."]}}